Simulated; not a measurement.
{"formula": "ZnP2", "space_group": "P2_1/c", "property": "electric field gradients and quadrupole couplings", "method": {"name": "r²SCAN", "program": "dft", "known_error": "In our tests on 74 crystals, 83 quadrupole couplings of various elements lay typically 10% from the measured ones, and within 25% four times in five, though small ones can be far off."}, "notes": ["The gradients are for atoms at rest. Vzz is the tensor's principal value of largest size. A coupling is the size of eQVzz/h, for the isotope's tabulated quadrupole moment Q (Stone, IAEA, INDC(NDS)-0833, 2021). A site's number counts its element's sites in the structure's order."], "values": {"sites": {"Zn1": {"Vzz_1e21_V_per_m2": 1.57, "asymmetry": 0.27, "Vzz_axis": "at 79° to its shortest bond (to P)", "isotope": "67Zn", "quadrupole_coupling_size_MHz": 4.64, "highest_NQR_line_MHz": 1.37}, "Zn2": {"Vzz_1e21_V_per_m2": -2.49, "asymmetry": 0.59, "Vzz_axis": "at 16° to its shortest bond (to P)", "isotope": "67Zn", "quadrupole_coupling_size_MHz": 7.36, "highest_NQR_line_MHz": 2.08}, "P1": {"Vzz_1e21_V_per_m2": -10.3, "asymmetry": 0.71}, "P2": {"Vzz_1e21_V_per_m2": -8.8, "asymmetry": 0.78}, "P3": {"Vzz_1e21_V_per_m2": -8.8, "asymmetry": 0.79}, "P4": {"Vzz_1e21_V_per_m2": -8.88, "asymmetry": 0.77}}}, "structure": {"cell": {"a": 8.811, "b": 7.264, "c": 7.534, "beta": 102.35}, "sites": [["Zn", "4e", 0.082, 0.2472, 0.3945], ["Zn", "4e", 0.3923, 0.5962, 0.2244], ["P", "4e", 0.0766, 0.7439, 0.8949], ["P", "4e", 0.2351, 0.5191, 0.4401], ["P", "4e", 0.242, 0.5157, 0.9283], ["P", "4e", 0.3756, 0.573, 0.7166]], "relaxed_in": "r²SCAN", "starting_structure": "a calculated one from the Materials Project"}, "ground_state": {"method": "r²SCAN", "program": "dft", "energy_above_hull_meV_per_atom": 0, "magnetic_order": "none"}, "notes_on_the_results": {"notes": ["The remaining notes are on the crystal's structure and ground state.", "At its size, the gap in r²SCAN is typically 20 to 40% too narrow, by our tests, and can be under half the real one."]}, "run_times": {"this_property": ["r²SCAN single point with electric field gradients (24 atoms, 90 k-points): 20 s on 16 vCPUs (Intel Xeon)."]}}